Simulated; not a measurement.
{"formula": "MnSe2", "space_group": "P-3m1", "property": "relaxed structure and formation energy", "method": {"name": "r²SCAN+rVV10", "program": "dft", "known_error": "On layered crystals in our tests, it missed measured formation enthalpies by 0.08 eV per atom and volumes by 1.9% on average. Its competing phases and elements may have used any of our builds. Put on one zero, their energies agreed within 0.13 meV per atom in nine of ten, but about one magnetic run in fifty ended in another state."}, "notes": ["A learned potential took the relaxation's first steps, and DFT finished it. No distortion of lower symmetry was looked for, except any that an order of spins or orbitals brings, so the crystal may be unstable against one.", "The hull is built from a list of measured and predicted phases of these elements, in the same method. Most of those were relaxed by a learned potential and then loosely by DFT, which in a few left the potential's cell as it was.", "In our tests the cohesive energies of 22 transition metals missed by 0.4 eV per atom on average, and a compound carries its elements' errors in proportion.", "The states at the Fermi level are averaged over about 0.1 eV.", "The formation energy is relative to antiferromagnetic δ-Mn (lower in r²SCAN+rVV10 than its usual form) and trigonal Se.", "Without a U, r²SCAN+rVV10 can turn an insulating sulfide or selenide with moments into a metal, as r²SCAN did GaV₄S₈ in our tests, though most such metals had no gap in HSE06 either.", "r²SCAN+rVV10 can give a metal moments that are too large, or that the real one lacks, and can choose the wrong order.", "r²SCAN's large moments on Mn made several metals' volumes over 5% too large in our tests."], "caution": "Some of these results are doubtful; see the notes after them.", "values": {"formation_energy_eV_per_atom": -0.685, "energy_above_hull_meV_per_atom": 0, "cohesive_energy_eV_per_atom": 3.64, "band_gap_eV": 0.0, "states_at_fermi_level_per_eV_per_atom": 0.28, "unenhanced_sommerfeld_coefficient_mJ_per_K2_per_mol_of_atoms": 0.65, "density_g_per_cm3": 5.66, "volume_Å3_per_atom": 20.82, "magnetic_order": "ferromagnetic", "kind_of_order_is_decided_in_this_method": true, "net_moment_μB_per_formula_unit": 3.03, "dimensions_of_bonding": 2, "is_polar": false, "nearest_neighbours_Å": {"Mn–Se": 2.49}, "neighbours": {"Mn": "6 Se at 2.49 Å [MnSe₆ octahedron]", "Se": "3 Mn at 2.49 Å"}, "shortest_distances_of_other_pairs_Å": {"Mn–Mn": 3.58}, "lowest_mixture_of_other_formulas": [{"formula": "Mn2Se3", "space_group": "C2/m", "share_of_atoms": 0.833, "formation_energy_eV_per_atom": -0.777, "structure_is_from": "Alexandria"}, {"formula": "Se", "share_of_atoms": 0.167}], "energy_above_that_mixture_meV_per_atom": -37}, "measured": ["Measured on MnSe2 (Pa-3): formation enthalpy -40 kcal/mol.", "Measured on MnSe2 (Pa-3): formation enthalpy -180.5 kJ/mol (single crystal, 298.15 K, recalculated from 630-760 K with estimated heat capacity, emf).", "Measured on MnSe2 (Pa-3): formation enthalpy -180.5 kJ/mol (298 K).", "Measured on MnSe2 (P-3m1): saturation moment per atom 1.3 μB (monolayer, film, approximate, MBE-grown on GaSe-seeded GaAs).", "Measured on MnSe2 (Pa-3): volume 22.02 Å³/atom (diffraction)."], "structure": {"cell": {"a": 3.577, "c": 5.638}, "sites": [["Mn", "1a", 0, 0, 0], ["Se", "2d", "1/3", "2/3", 0.2456]], "relaxed_in": "r²SCAN+rVV10", "before_relaxation": {"source": "a calculated one from the Open Quantum Materials Database", "space_group": "P-3m1", "cell": {"a": 3.523, "c": 5.93}, "sites": [["Mn", "1a", 0, 0, 0], ["Se", "2d", "1/3", "2/3", 0.2389]]}}, "notes_on_the_results": {"notes": ["Through its 6 Se, Mn shares edges with 6 Mn.", "The strongest bonds, judged by their lengths, form layers, and the shortest contact between those is Se–Se at 3.53 Å.", "Another structure of this formula, one built by analogy with a form of MnS₂, in space group R-3m, lies 29 meV per atom above the crystal.", "Another structure of this formula, a measured one (COD 1010097) in space group Pa-3, lies 50 meV per atom above the crystal.", "Not all of this formula's structures in our list were calculated, and another may lie nearer to the crystal in energy than the one that is 29 meV per atom higher.", "Its electrons could fill whole bands, but these overlap the next by at least 1.04 eV."]}, "run_times": {"relaxation_and_ground_state": ["The learned potential PET-OMat, first guess at the structure, which DFT may not use (3 atoms): 11 s on 4 vCPUs (Intel Xeon).", "r²SCAN+rVV10 single point, 7 runs (spin-polarised): from 5 s (3 atoms, 900 k-points, light settings) to 11 s (3 atoms, 1,152 k-points, light settings) on 4 vCPUs (AMD EPYC), summing to 53 s.", "r²SCAN+rVV10 single point, 5 runs (spin-polarised, light settings): from 8 s (12 atoms, 225 k-points) to 19 s (12 atoms, 252 k-points) on 16 vCPUs, summing to 64 s.", "r²SCAN+rVV10 relaxation, 7 runs (spin-polarised): from 9 s (3 atoms, 756 k-points, 5 steps) to 29 s (6 atoms, 1,800 k-points, 6 steps) on 16 vCPUs (AMD EPYC), summing to 1.8 min.", "r²SCAN+rVV10 single point with band energies (3 atoms, 3,600 k-points, bands at 348 k-points, spin-polarised): 14 s on 16 vCPUs (AMD EPYC).", "Together these used 54 vCPU-minutes."]}}